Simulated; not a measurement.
{"formula": "Cs3La2YSe6", "space_group": "C2/m", "property": "refractive index and optical absorption", "method": {"name": "r²SCAN+rVV10 by independent particles, moved to HSE06's gap, without excitons, local fields, phonons or spin–orbit coupling", "program": "dft", "known_error": "In our tests on 54 crystals with direct gaps over 1.2 eV, it missed the refractive index measured below the gap by 3% on average, while Abbe numbers were about a quarter too high, and absorption near the edge was often only half the measured."}, "notes": ["r²SCAN+rVV10 misplaces the f levels of La, so the transitions from or to them are unreliable.", "The onsets share the error of HSE06's gap. In our tests on 150 semiconductors to which it gave 1 to 4 eV, HSE06 missed the measured gap by 0.3 eV on average, and was up to about 1 eV too narrow in ionic ones.", "Coordinates of k are in the reciprocal axes of the conventional cell.", "The remaining notes are on the crystal's structure and ground state.", "The gap in r²SCAN+rVV10 is typically 20 to 30% too narrow, by our tests."], "structure": {"cell": {"a": 7.577, "b": 13.124, "c": 8.695, "beta": 106.9}, "sites": [["Cs", "2a", 0, 0, 0], ["Cs", "4g", 0, 0.3308, 0], ["La", "4h", 0, 0.1665, 0.5], ["Y", "2d", 0, 0.5, 0.5], ["Se", "4i", 0.2425, 0, 0.6919], ["Se", "8j", 0.2243, 0.3392, 0.6906]], "relaxed_in": "r²SCAN+rVV10", "starting_structure": "a calculated one from the Alexandria database"}, "values": {"refractive_index_at_long_wavelengths": 2.24, "electronic_permittivity": 5.03, "refractive_index_at_589_nm": 2.38, "refractive_index_at_589_nm_by_polarisation": {"perpendicular to the ab plane": 2.31, "along b": 2.42, "along a": 2.42}, "birefringence_at_long_wavelengths": 0.079, "birefringence_at_589_nm": 0.109, "abbe_number": 11, "onset_of_direct_absorption_at_1_per_μm_eV": 3.22, "onset_above_band_gap_eV": 0.4, "onset_of_direct_absorption_at_10_per_μm_eV": 3.36, "direct_absorption_at_589_nm_per_μm": 0, "efficiency_of_an_ideal_solar_cell_0.5_μm_thick_by_direct_absorption_percent": 2.5}, "ground_state": {"method": "r²SCAN+rVV10", "program": "dft", "energy_above_hull_meV_per_atom": 6, "magnetic_order": "none"}, "notes_on_the_results": {"notes": ["Every transition is moved up by 0.49 eV, which makes the least direct gap 3.08 eV, as in HSE06. The band gap in HSE06 is 2.82 eV, and without phonons nothing is absorbed between the two.", "The transition across r²SCAN+rVV10's least direct gap, at a point near k = (0.5, 0.34, −0.49), is weak: its Kane energy 2|p|²/m is 0.01 eV, as a mean over polarisations. The first transition at that point whose mean Kane energy is 1 eV or more lies 0.21 eV higher.", "The polarisations' onsets lie close together: their spread, from where one reaches 1 per μm to where all do, is 0.01 eV.", "Up to 10 eV, the mean ε₂, smoothed by 0.1 eV, has peaks of 5.4 at 4.5 eV and 8.7 at 7.0 eV.", "Sunlight (AM1.5G) offers 3.0 mA/cm² above the band gap of 2.82 eV, of which a film 500 nm thick on a mirror, with no reflection at its front, absorbs 1.1 by direct transitions. With only the radiative loss of a perfect absorber with that gap, a film's efficiency would be 2.5%.", "Spin–orbit coupling, which is left out, narrows the band gap by 0.15 eV, but hardly changes the least direct one."]}, "run_times": {"this_property": ["HSE06 single point with band energies (12 atoms, 3×3×3 k-mesh, bands at 7 k-points): 27 s on 16 vCPUs (AMD EPYC).", "r²SCAN+rVV10 single point with independent-particle optics (12 atoms, 45 k-points, 178 bands, k·p interpolation between the k-points): 3.1 min on 4 vCPUs (Intel Xeon).", "r²SCAN+rVV10 single point with independent-particle optics (12 atoms, 45 k-points, 1 k-point for the optics, 58 empty bands): 60 s on 4 vCPUs (Intel Xeon).", "Together these used 24 vCPU-minutes."]}}